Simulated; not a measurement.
{"material": "amorphous Si₆₄N₂₆C₁₀ at 2.445 g/cm³", "nominal_atomic_percent": {"C": 10.0, "N": 26.0, "Si": 64.0}, "how_its_cells_were_made": "Learned potentials (NEPs) cooled 6 melts of about 100 atoms (starting temperature 3300 to 4200 K) at 7.3 to 33 K/ps, at the stated density. Of several coolings of each, the amorphous one of lowest energy was annealed by the learned potential PET-MAD. The amorphous ones were 2 from NEP89 and 4 from the NEP fitted to PBEsol. VASP, in r²SCAN+rVV10 without spin, then relaxed each glass's atoms at 0 K. Springs hindered gas molecules from forming while it was hot. The density is an input. So fast a quench leaves far more dangling bonds than a real film has, and the composition may really crystallise or unmix.", "cell": "Number 5 of 6. One cell's values scatter about the glass's.", "atoms_in_the_cell": {"C": 10, "N": 26, "Si": 64}, "structure": {"method": "A learned potential's quench, last relaxed in r²SCAN+rVV10 by our DFT code.", "cubic_cell_side_angstrom": 11.572, "positions_angstrom": {"C": [[3.93, 9.84, 2.49], [4.89, 5.3, 7.94], [5.22, 6.07, 3.69], [6.58, 10.47, 1.2], [0.37, 9.87, 2.95], [5.33, 5.73, 11.07], [3.34, 10.03, 3.7], [4.73, 6.2, 4.89], [5.49, 5.64, 2.48], [2.76, 3.01, 7.1]], "N": [[3.92, 3.32, 3.82], [5.41, 9.17, 8.69], [6.48, 7.46, 6.58], [2.77, 5.1, 10.99], [1.0, 3.01, 3.93], [5.99, 10.88, 4.18], [2.21, 7.5, 3.91], [3.06, 7.38, 1.02], [4.09, 9.6, 11.14], [3.99, 0.89, 5.29], [7.27, 4.82, 5.76], [1.9, 5.4, 8.35], [7.16, 10.11, 6.8], [2.74, 9.89, 8.45], [3.0, 7.43, 6.83], [4.09, 2.98, 9.8], [4.77, 0.79, 11.38], [2.11, 5.15, 5.43], [2.62, 5.04, 2.65], [1.5, 9.5, 5.82], [4.4, 9.65, 6.23], [6.5, 2.11, 4.43], [6.9, 1.89, 1.02], [4.38, 3.32, 1.0], [3.37, 7.42, 9.62], [4.84, 1.01, 2.55]], "Si": [[9.77, 5.13, 2.96], [2.35, 4.08, 4.08], [3.31, 6.41, 8.2], [4.27, 3.42, 8.06], [8.16, 8.93, 10.39], [11.26, 11.25, 4.08], [5.86, 5.84, 6.32], [9.54, 0.84, 0.14], [2.1, 6.65, 2.36], [7.2, 0.06, 7.75], [7.98, 2.68, 11.5], [1.19, 10.23, 1.19], [1.76, 9.17, 4.1], [8.1, 7.0, 9.11], [5.2, 1.82, 1.1], [6.29, 2.23, 7.61], [3.63, 6.59, 11.13], [2.72, 0.11, 8.38], [9.34, 0.68, 7.1], [4.2, 4.14, 11.07], [3.88, 9.06, 9.5], [2.67, 1.38, 6.36], [10.47, 8.81, 2.01], [9.5, 5.76, 10.44], [7.7, 0.42, 1.6], [1.54, 0.76, 0.08], [6.55, 10.26, 9.47], [7.45, 3.41, 9.31], [9.93, 10.46, 10.24], [1.37, 5.08, 9.99], [8.76, 9.58, 6.17], [4.46, 10.8, 4.99], [10.64, 4.37, 6.8], [0.03, 3.1, 10.08], [8.47, 4.87, 0.86], [8.25, 7.41, 6.72], [9.74, 3.97, 8.95], [9.13, 11.32, 4.82], [5.83, 9.02, 7.01], [7.21, 0.57, 3.96], [5.4, 10.88, 2.55], [6.2, 5.54, 9.37], [11.37, 6.6, 1.86], [10.96, 11.13, 8.26], [0.79, 0.96, 9.43], [6.46, 6.19, 0.99], [2.84, 9.15, 6.87], [11.33, 9.04, 11.39], [1.59, 4.4, 6.94], [4.18, 4.3, 2.41], [0.57, 1.64, 4.99], [11.4, 2.18, 0.74], [5.42, 10.77, 11.31], [7.32, 3.04, 5.68], [2.96, 6.65, 5.25], [8.9, 5.53, 5.46], [7.5, 8.72, 1.07], [11.5, 6.69, 11.07], [11.15, 3.2, 2.93], [3.58, 1.34, 10.27], [9.8, 2.48, 5.73], [3.18, 9.12, 0.99], [4.77, 1.88, 4.08], [11.43, 10.05, 6.24]]}}, "density": {"method": "It's an input.", "g_per_cm3": 2.45}, "pressure": {"method": "The static pressure at that density, in r²SCAN+rVV10 by our DFT code.", "known_error": "It was within 1.5 GPa of VASP's in 19 films. It depends on the quench, and isn't a prediction of a deposited film's stress.", "gpa": -1.7}, "thermal_conductivity": {"method": "Calculated by the harmonic theory of Allen and Feldman, in r²SCAN+rVV10 without spin, by our plane-wave PAW DFT code. That relaxed the cell's atoms again at its volume, to 0.003 eV/Å, and found its force constants by perturbation theory, at 500 eV and the k-point (¼, ¼, ¼). They were interpolated to 4×4×4 wavevectors. The long-ranged forces of the Born charges are left out in this cell, and the levels there are smeared by 0.05 eV. A mode's diffusivity sums its couplings to the others by the heat flux, and we gave that sum's delta function a Gaussian's standard deviation of 1.4 meV, which is four spacings of the lower half of the modes. The modes have Bose–Einstein statistics, and the structure is frozen at every temperature. Anharmonicity, the long free paths of sound waves, any electrons' heat and a film's interfaces are left out.", "known_error": "It failed its check, and can read far too low. For 17 films of silicon nitride, silicon and carbon at room temperature, it gave a median 0.7 of the measured value, and 0.4 to 1.0 for eight in ten. It told them apart no better than one constant does. Hydrogenated silicon came out at a third of the measured value, and a bulk diamond-like carbon at under a tenth. Three carbon films read 0.8 to 1.5 at room temperature, and 0.4 to 0.9 at 100 K.", "cautions": ["Some of these results are doubtful; see the notes after them."], "at_300_k_w_per_m_k": 0.88, "along_x_y_and_z_at_300_k_w_per_m_k": [0.674, 0.946, 1.02], "by_temperature_w_per_m_k": {"100 K": 0.425, "150 K": 0.617, "200 K": 0.742, "250 K": 0.825, "300 K": 0.88, "400 K": 0.947, "500 K": 0.984, "600 K": 1.01}, "notes_on_the_results": {"cautions": ["In this cell, halving or doubling the Gaussian changes the value at 100 K by 15%.", "Its response to a field was very uneven, or off by over 10% by the program's estimate, so it was run again without the field."]}}, "run_times": ["r²SCAN+rVV10 relaxation, perturbation theory with a field and Allen–Feldman sums in our DFT code (100 atoms): 776 s on 16 vCPUs (AMD EPYC).", "r²SCAN+rVV10 relaxation, perturbation theory and Allen–Feldman sums in our DFT code (100 atoms): 583 s on 16 vCPUs (AMD EPYC)."]}